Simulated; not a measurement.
{"formula": "RhIr4", "space_group": "I4/m", "property": "Mössbauer parameters", "of": {"nucleus": "193Ir"}, "method": {"name": "r²SCAN", "program": "dft", "known_error": "These runs use's own PAW data, which differ from the ground state's."}, "notes": ["Spin–orbit coupling is left out, which can move the gradients at and beside Ir. In our tests it moved some heavy elements' by next to nothing, and Bi's in Bi₂Se₃ by over half."], "structure": {"cell": {"a": 6.065, "c": 3.832}, "sites": [["Rh", "2a", 0, 0, 0], ["Ir", "8h", 0.1997, 0.4009, 0]], "relaxed_in": "r²SCAN", "starting_structure": "a calculated one from the Alexandria database"}, "values": {"sites": {"Ir": {"isomer_shift_mm_per_s": 0.2, "quadrupole_splitting_mm_per_s": -0.15}}}, "ground_state": {"method": "r²SCAN", "program": "dft", "energy_above_hull_meV_per_atom": 2, "magnetic_order": "none"}, "notes_on_the_results": {"notes": ["The parameters are for atoms at rest. Velocities are for the γ ray of 73 keV. The splitting has the sign of eQVzz, for the ground level's tabulated quadrupole moment Q of +751 mb (Stone, IAEA, INDC(NDS)-0833, 2021).", "At Ir, a coarser mesh of k-points changes the quadrupole splitting by 0.04 mm/s.", "So its gradient, in 10²¹ V/m², isn't given as a value: Vzz = −0.98 at right angles to c and η = 0.16.", "By Löwdin's projections in the DFT code, Ir's d orbitals hold 7.84 electrons, and dxy + dx²−y² − (dxz + dyz)/2 − dz² is +0.01, with z along the axis of Vzz. These counts move charge from anions to cations, so they compare only between sites with like neighbours, and to about 0.03 electron. A positive imbalance makes Vzz more positive, but uneven p orbitals, which aren't counted, often outweigh it.", "The isomer shift is against Ir metal, from the density at the nucleus by a straight line that is fitted to the measured shifts of 7 sites. So few sites make the known error itself unsure, and five of them are complex ions, which we calculated in salts of our own choice."]}, "run_times": {"this_property": ["r²SCAN single point with electric field gradients (5 atoms, 5,625 k-points): 56 s on 4 vCPUs (Intel Xeon).", "r²SCAN single point with electric field gradients on a coarser k-mesh as a check (5 atoms, 2,916 k-points): 68 s on 4 vCPUs (Intel Xeon).", "r²SCAN single point (5 atoms, 1,215 k-points): 14 s on 4 vCPUs (AMD EPYC).", "Together these used 9.2 vCPU-minutes."]}}